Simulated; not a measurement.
{"film": "amorphous In–Ga–Zn oxide (In:Ga:Zn = 1:3:6)", "defect": "one added H", "series": "Added H atoms in amorphous In–Ga–Zn oxide (In:Ga:Zn = 1:3:6), from site to site", "method": "Plane-wave PAW DFT in our DFT code, at the one k-point (¼, ¼, ¼) and at the film's own fixed lattice. r²SCAN found the structures, with the middle of a smooth cutoff at 330 eV in the searches and then at 540 eV. HSE06, DD-PBE0 and HISS are single points at those structures, at 510 eV. DD-PBE0 has 1/ε∞ = 0.288 of exact exchange, by the film's calculated ε∞, and HISS is a double range-separated hybrid. An even number of electrons was relaxed without spin, and then tested for a lower magnetic state in r²SCAN, but in the hybrids only at saddles with a narrow gap. \"HSE06, relaxed\" is no single point, but has each structure converged again in HSE06. At each charge DFT relaxed starting structures about the site, and for a full shell that stayed there a learned potential proposed more. The lowest form at the site was taken, which needn't be the lowest in the cell. Where hops were searched, it then settled, step by step, into any lower minimum that it reaches with its electrons kept, either over less than 0.2 eV or, if that minimum is no hop away, by a way no higher than its lowest hop. Values are for the settled form unless they say otherwise. H was searched throughout one sphere, of radius 3.5 Å about an O, so its forms lie at different places. At +1 it's a hydroxyl. At −1 it was searched as H⁻ on metal, and separately as a hydroxyl beside two electrons that metals trap within 4.2 Å of the H, and a level takes the lower of those in each method unless it says otherwise. That second search mostly began by drawing two metals together as the O between them made way. It had no learned potential, hops or settling, so how fast its form arises is unknown, and charge 0 wasn't started from it. A hop moves an O or H by over 1.5 Å to another site, or changes what an H is bonded to. It keeps any trapped electrons at every minimum and saddle on its way, and in r²SCAN has a barrier back of at least 0.15 eV. Its barrier is r²SCAN's highest saddle over the start, with no zero-point energy or correction for images. Where it has several, those within 0.1 eV of that one were tested too, and some lower ones, as where its prefactor is large. Its rate adds the waiting time over any of them that lengthens the wait by a quarter or more in some method. An untested one may still be the slowest. A rate is along that one way, and counts no time in any minimum but the start. A hop's end may fall further. A single hop may be undone, so these aren't the activation energies of diffusion. Climbing-image nudged elastic bands (NEBs) ran towards the likeliest neighbouring minima. A saddle was sought at each hump, and any that converged was relaxed down both sides, until saddles, or NEBs with no hump, joined the two ends, or a few rounds had run. The lowest hops found are given, with each sort of end in turn. Rates are from harmonic transition-state theory with quantum modes and no thermal expansion, times Skodje and Truhlar's tunnelling factor for a parabolic barrier. A prefactor is one saddle's rate divided by exp(−barrier/kT), so it includes the zero-point energy, which the barrier leaves out. Every method's rate has r²SCAN's prefactor, in which any other mode within 15 cm⁻¹ of zero counts as 15. The modes are the whole cell's, at the lower cutoff. Structures and charges are r²SCAN's. In, Ga and Zn count as bonded to O within 2.65, 2.35 and 2.5 Å, and to H within 2.45, 2.2 and 2.25. A bond to O is broken or made if it passes that by 0.15 Å on both sides. Coordinates are in Å from the O, the vacant site, the H or the middle of two H.", "film's_making": "The film is modelled by 8 cubic, periodic and stoichiometric cells of 154 atoms, with no surface and no hydrogen of their own. A learned potential cooled each from a melt, at 10 K/ps from 1,900 to 700 K, at no pressure. r²SCAN relaxed the cells to zero pressure, though a cube keeps a shear stress of about 1 GPa, and aged them: it put a vacancy (neutral, and +2) or a proton at each O, or a hydride beside each metal atom, relaxed, undid that and relaxed again, and kept any form that was over 0.04 eV lower with no O–O or metal–metal bond. A wider search can still find lower ones. A sputtered or ALD film isn't made so, and its structure may differ.", "known_errors": "At 34 sites r²SCAN's search was repeated with twice the effort and another seed. Of their 50 lowest barriers, 37 stayed within 0.05 eV. The rest moved by a median of 24%, and three several-fold, mostly as the defect began in another form. At the full cutoff and with opposite finite differences, 12 hops' r²SCAN prefactors moved by 0.08 of a decade (root mean square; 20%), but the harmonic approximation itself wasn't tested. Converged again in cells eight times as large, in r²SCAN at the lower cutoff, 61 barriers moved by 0.10 eV (root mean square; 12% of their mean), and most where the defect rearranges the film widely. Nine more had saddles whose filled level lay over r²SCAN's conduction edge or within 0.3 eV of it, and at least four of those ionised. Even with their electrons kept at the defect, the nine fell by 25% on average (17% in HSE06 at those structures), and two by over 75%. At the same structures, 31 r²SCAN barriers differed in VASP by 0.05 eV (root mean square; 6%). Against the RPA at the same structures, 36 barriers of defects with H were on average 12% lower in r²SCAN, and 7 to 8% in HSE06 and DD-PBE0, while HISS's scattered by 12%. For 24 of bare vacancies, the root mean square difference was 5% in HSE06 and DD-PBE0, 10% in r²SCAN and 14% in HISS. ", "lab_check": "We found no measurement of single hops in a film, or of H⁻'s, so only H⁺'s long-range diffusion was tested. For H⁺ in crystalline In₂O₃, HSE06's diffusivity at 450 °C was 6 times the measured one, within our bar of 30 times, but its activation energy was 44% (0.21 eV) too high, which misses our bar of 25%. In amorphous InGaZnO₄, HSE06's diffusivity (a geometric mean of eight cells) was off from four measured ones by a factor of 12 (from the logarithms' root mean square), within the bar of 30, being about 12 times too low at 100 °C and 19 times too high at 400. Its activation energy was 54% (0.44 eV) over the slope through those four, which misses the bar of 25%, and the other methods' were 46 to 68% over. The search was widened after the first comparison, in which HSE06 had a factor of 14 and 61%. The four are from one study, by way of a later paper's figure, of films rich in H whose ratio we took to be 1:1:1, and don't lie on one line: deuterium's slope up to 200 °C is 0.89 eV, and H's from 300 °C is 1.29. In crystalline ZnO, where we set no bar as measured slopes disagree, HSE06's diffusivity at 300 °C was about 85 times two measured ones, which traps may lower. Models of films' anneals and transistors' drift that were built on like calculations have missed their tests against measurements.", "cell": {"atoms": "In7 Ga21 Zn42 O84", "side_Å": 12.59, "film's_density_g/cm³": 5.44}, "site": "cell 7, site 73, an O that was chosen at random, apart from its cell's others", "charges": [{"charge": "+1", "start": {"hydrogen_is": "a hydroxyl", "hydrogen": [{"nearest_O_Å": 0.993, "next_O_Å": 1.68, "between_those_O_Å": 2.64, "nearest_O's_metals": "Zn at 1.96 Å (4 O), In at 2.03 Å (4 O)", "Bader_charge_e": 0.64}]}, "search": "18 relaxations at neighbouring places, 33 NEBs and 37 saddles", "hops": [{"hop": "the proton moves to another O", "saddles_on_the_way": 3, "at_the_highest": "a rearrangement on the way", "H_moves_Å": [2.37], "film's_change": {"furthest_move": "Zn by 1.63 Å", "move_over_0.5_Å": "3 Zn, 3 O, 1 Ga and 1 In", "bonds_broken": "1 Ga–O and 5 Zn–O", "bonds_made": "1 In–O, 1 Ga–O and 4 Zn–O"}, "saddle": {"its_unstable_mode_moves_most": "Zn", "hydrogen": [{"nearest_O_Å": 0.97, "next_O_Å": 2.58, "between_those_O_Å": 2.96, "nearest_O's_metals": "In at 2.16 Å (4 O), Zn at 2.18 Å (4 O), Zn at 2.18 Å (4 O)", "Bader_charge_e": 0.58}], "moving_O's_metals": "Ga at 1.82 Å (4 O), In at 2.07 Å (6 O)", "atoms_within_3.5_Å_of_the_moving_O_xyz": "O 0.00 0.00 0.00; Ga -0.27 1.03 -1.48; In -1.74 -0.42 1.05; Ga 0.67 -2.46 -0.01; Zn 0.78 1.01 2.38; O -0.61 -2.46 1.30; O 2.35 -1.68 0.00; O -1.62 2.28 -1.22; O -0.58 -0.18 3.00; O -0.76 -0.04 -2.98; O -0.13 -2.69 -1.64; O 0.06 2.65 1.72; O 1.18 2.11 -2.04; O -3.07 -0.81 -0.77; Zn -1.62 2.81 0.67; O 1.84 -0.70 -2.74; O -2.82 1.38 1.22; O 2.62 0.69 2.13; Ga 0.22 -1.62 -3.07", "imaginary_wavenumber_cm⁻¹": 72}, "end": {"hydrogen_is": "a hydroxyl", "hydrogen": [{"nearest_O_Å": 0.98, "next_O_Å": 1.89, "between_those_O_Å": 2.59, "nearest_O's_metals": "Ga at 1.86 Å (4 O), In at 2.16 Å (5 O)", "Bader_charge_e": 0.6}]}, "end_over_the_start_eV": {"r²SCAN": 0.16, "HSE06": 0.22, "DD-PBE0": 0.24, "HISS": 0.31, "HSE06, relaxed": 0.22}, "barrier_eV": {"r²SCAN": 0.42, "HSE06": 0.5, "DD-PBE0": 0.53, "HISS": 0.61, "HSE06, relaxed": 0.5}, "barrier's_range_across_methods": {"eV": 0.19, "percent_of_their_mean": 37}, "zero-point_change_eV": -0.01, "rates": {"100 °C": {"prefactor_THz": 16.0, "log10_of_the_rate_per_second": {"r²SCAN": 7.5, "HSE06": 6.4, "DD-PBE0": 6.1, "HISS": 5.0, "HSE06, relaxed": 6.5}, "range_in_decades": 2.5, "H's_rate_over_D's": 0.8}, "250 °C": {"prefactor_THz": 18.0, "log10_of_the_rate_per_second": {"r²SCAN": 9.2, "HSE06": 8.4, "DD-PBE0": 8.2, "HISS": 7.4, "HSE06, relaxed": 8.5}, "range_in_decades": 1.8, "H's_rate_over_D's": 0.9}, "400 °C": {"prefactor_THz": 20.0, "log10_of_the_rate_per_second": {"r²SCAN": 10.2, "HSE06": 9.6, "DD-PBE0": 9.4, "HISS": 8.8, "HSE06, relaxed": 9.6}, "range_in_decades": 1.4, "H's_rate_over_D's": 0.9}}}, {"hop": "the proton moves to another O", "saddles_on_the_way": 1, "H_moves_Å": [1.53], "film's_change": {"furthest_move": "Zn by 1.76 Å", "move_over_0.5_Å": "3 Zn and 1 O", "bonds_broken": "3 Zn–O", "bonds_made": "2 Zn–O"}, "saddle": {"its_unstable_mode_moves_most": "Zn", "hydrogen": [{"nearest_O_Å": 1.097, "next_O_Å": 1.37, "between_those_O_Å": 2.39, "nearest_O's_metals": "Ga at 1.91 Å (4 O), Zn at 1.98 Å (3 O), Zn at 2.03 Å (4 O)", "Bader_charge_e": 0.63}], "atoms_within_3.5_Å_of_the_moving_H_xyz": "H 0.00 0.00 0.00; O 0.33 -0.94 0.46; O -0.88 1.04 -0.10; Zn -1.62 -1.30 0.44; Ga 1.10 -0.42 2.13; Zn 0.13 2.35 1.02; O 1.74 1.27 1.66; Zn 1.09 -2.67 -0.27; O 2.39 0.60 -1.64; Ga 2.71 1.58 -0.07; Zn -1.00 -1.50 -2.57; In -1.95 2.18 -1.40; O -2.10 -2.20 -1.18; O -0.15 -0.05 3.42; O 1.47 3.13 -0.28", "imaginary_wavenumber_cm⁻¹": 230}, "end": {"hydrogen_is": "a hydroxyl", "hydrogen": [{"nearest_O_Å": 0.98, "next_O_Å": 2.07, "between_those_O_Å": 2.98, "nearest_O's_metals": "Ga at 1.94 Å (4 O), Zn at 2.02 Å (4 O), Zn at 2.10 Å (4 O)", "Bader_charge_e": 0.61}]}, "end_over_the_start_eV": {"r²SCAN": 0.44, "HSE06": 0.45, "DD-PBE0": 0.44, "HISS": 0.41, "HSE06, relaxed": 0.44}, "barrier_eV": {"r²SCAN": 0.75, "HSE06": 0.73, "DD-PBE0": 0.72, "HISS": 0.68, "HSE06, relaxed": 0.73}, "barrier's_range_across_methods": {"eV": 0.07, "percent_of_their_mean": 10}, "zero-point_change_eV": -0.03, "rates": {"100 °C": {"prefactor_THz": 59.0, "log10_of_the_rate_per_second": {"r²SCAN": 3.6, "HSE06": 3.9, "DD-PBE0": 4.1, "HISS": 4.6, "HSE06, relaxed": 4.0}, "range_in_decades": 1.0, "H's_rate_over_D's": 2.1}, "250 °C": {"prefactor_THz": 41.0, "log10_of_the_rate_per_second": {"r²SCAN": 6.4, "HSE06": 6.6, "DD-PBE0": 6.7, "HISS": 7.1, "HSE06, relaxed": 6.6}, "range_in_decades": 0.7, "H's_rate_over_D's": 1.7}, "400 °C": {"prefactor_THz": 33.0, "log10_of_the_rate_per_second": {"r²SCAN": 7.9, "HSE06": 8.1, "DD-PBE0": 8.1, "HISS": 8.4, "HSE06, relaxed": 8.1}, "range_in_decades": 0.5, "H's_rate_over_D's": 1.5}}}, {"hop": "the proton moves to another O", "saddles_on_the_way": 2, "H_moves_Å": [4.09], "film's_change": {"furthest_move": "Zn by 1.54 Å", "move_over_0.5_Å": "2 Zn and 2 O", "bonds_broken": "1 Ga–O and 3 Zn–O", "bonds_made": "3 Zn–O"}, "saddle": {"its_unstable_mode_moves_most": "H", "hydrogen": [{"nearest_O_Å": 1.211, "next_O_Å": 1.24, "between_those_O_Å": 2.4, "nearest_O's_metals": "Zn at 2.02 Å (4 O), Zn at 2.09 Å (4 O), In at 2.09 Å (4 O)", "Bader_charge_e": 0.59}], "atoms_within_3.5_Å_of_the_moving_H_xyz": "H 0.00 0.00 0.00; O -0.99 -0.68 0.19; O 0.87 0.83 0.30; Zn -0.31 0.25 1.93; Zn 0.56 1.85 -1.39; Ga 2.36 -0.43 0.74; In -2.44 0.49 -0.75; O 2.19 -1.39 -0.86; Zn -0.86 -2.57 -0.49; O 0.48 0.43 -2.79; O -1.38 2.18 -1.26; O 1.33 -0.76 2.45; Ga 1.27 -1.15 -2.41; O -0.08 -3.15 1.31; O 0.02 -2.55 -2.29", "imaginary_wavenumber_cm⁻¹": 927}, "end": {"hydrogen_is": "a hydroxyl", "hydrogen": [{"nearest_O_Å": 0.978, "next_O_Å": 1.97, "between_those_O_Å": 2.92, "nearest_O's_metals": "Zn at 2.03 Å (4 O), Zn at 2.09 Å (5 O), Zn at 2.23 Å (4 O)", "Bader_charge_e": 0.59}]}, "end_over_the_start_eV": {"r²SCAN": 0.27, "HSE06": 0.29, "DD-PBE0": 0.28, "HISS": 0.26, "HSE06, relaxed": 0.29}, "barrier_eV": {"r²SCAN": 0.87, "HSE06": 0.94, "DD-PBE0": 0.96, "HISS": 1.05, "HSE06, relaxed": 0.93}, "barrier's_range_across_methods": {"eV": 0.17, "percent_of_their_mean": 18}, "zero-point_change_eV": -0.09, "rates": {"100 °C": {"prefactor_THz": 200.0, "log10_of_the_rate_per_second": {"r²SCAN": 2.5, "HSE06": 1.7, "DD-PBE0": 1.3, "HISS": 0.2, "HSE06, relaxed": 1.7}, "range_in_decades": 2.3, "H's_rate_over_D's": 4.0}, "250 °C": {"prefactor_THz": 71.0, "log10_of_the_rate_per_second": {"r²SCAN": 5.4, "HSE06": 4.8, "DD-PBE0": 4.6, "HISS": 3.8, "HSE06, relaxed": 4.9}, "range_in_decades": 1.7, "H's_rate_over_D's": 2.6}, "400 °C": {"prefactor_THz": 42.0, "log10_of_the_rate_per_second": {"r²SCAN": 7.1, "HSE06": 6.6, "DD-PBE0": 6.4, "HISS": 5.8, "HSE06, relaxed": 6.6}, "range_in_decades": 1.3, "H's_rate_over_D's": 2.2}}}]}, {"charge": "−1", "start": {"hydrogen_is": "H on metal", "hydrogen": [{"nearest_O_Å": 2.416, "its_metals": "Ga at 1.58 Å (3 O), Ga at 1.96 Å (4 O)", "Bader_charge_e": -0.46}]}, "search": "60 relaxations at neighbouring places, 33 NEBs and 40 saddles", "ionising": "It can give electrons to the conduction band, as it becomes a hydroxyl. In r²SCAN the lowest such way found has its top 1.22 eV over the start. That is only an upper bound, and has no rate, since the band lies well over its true edge at this k-point.", "hops": [{"hop": "H moves among the metals", "saddles_on_the_way": 1, "H_moves_Å": [2.47], "film's_change": {"furthest_move": "Zn by 1.36 Å", "move_over_0.5_Å": "4 Zn and 3 O", "bonds_broken": "2 Zn–O", "bonds_made": "1 Ga–O and 3 Zn–O"}, "saddle": {"its_unstable_mode_moves_most": "H", "hydrogen": [{"nearest_O_Å": 2.372, "its_metals": "Ga at 1.66 Å (4 O), In at 2.23 Å (4 O)", "Bader_charge_e": -0.48}], "atoms_within_3.5_Å_of_the_moving_H_xyz": "H 0.00 0.00 0.00; Ga 0.36 -0.39 -1.57; In 1.47 1.57 0.57; O 1.58 1.05 -1.42; O -1.21 -1.92 -0.85; Ga -1.21 0.13 2.28; O -0.03 1.57 2.08; Ga -2.52 -0.70 -0.50; O -2.51 0.37 0.97; Zn -0.01 -2.69 0.56; O -0.53 -1.61 2.31; O 1.14 -2.05 -1.86; O -0.31 0.00 -3.24; O 2.86 0.58 1.66; Zn 3.06 -1.21 0.98", "imaginary_wavenumber_cm⁻¹": 72}, "end": {"hydrogen_is": "H on metal", "hydrogen": [{"nearest_O_Å": 2.521, "its_metals": "Zn at 1.74 Å (4 O), In at 2.14 Å (4 O)", "Bader_charge_e": -0.5}]}, "end_over_the_start_eV": {"r²SCAN": 0.01, "HSE06": 0.0, "DD-PBE0": -0.05, "HISS": -0.14, "HSE06, relaxed": 0.0}, "barrier_eV": {"r²SCAN": 0.18, "HSE06": 0.18, "DD-PBE0": 0.17, "HISS": 0.18, "HSE06, relaxed": 0.18}, "barrier's_range_across_methods": {"eV": 0.01, "percent_of_their_mean": 8}, "zero-point_change_eV": -0.02, "rates": {"100 °C": {"prefactor_THz": 12.0, "log10_of_the_rate_per_second": {"r²SCAN": 10.6, "HSE06": 10.6, "DD-PBE0": 10.8, "HISS": 10.7, "HSE06, relaxed": 10.6}, "range_in_decades": 0.2, "H's_rate_over_D's": 1.3}, "250 °C": {"prefactor_THz": 11.0, "log10_of_the_rate_per_second": {"r²SCAN": 11.3, "HSE06": 11.3, "DD-PBE0": 11.4, "HISS": 11.3, "HSE06, relaxed": 11.3}, "range_in_decades": 0.1, "H's_rate_over_D's": 1.2}, "400 °C": {"prefactor_THz": 11.0, "log10_of_the_rate_per_second": {"r²SCAN": 11.7, "HSE06": 11.7, "DD-PBE0": 11.7, "HISS": 11.7, "HSE06, relaxed": 11.6}, "range_in_decades": 0.1, "H's_rate_over_D's": 1.1}}}, {"hop": "from H on metal to a hydroxyl", "saddles_on_the_way": 1, "H_moves_Å": [1.99], "film's_change": {"furthest_move": "Zn by 0.90 Å", "move_over_0.5_Å": "1 Zn", "bonds_broken": "1 Zn–O", "bonds_made": "1 Zn–O"}, "saddle": {"its_unstable_mode_moves_most": "H", "hydrogen": [{"nearest_O_Å": 1.252, "next_O_Å": 2.68, "between_those_O_Å": 2.8, "nearest_O's_metals": "Ga at 1.90 Å (4 O), Ga at 1.92 Å (4 O), Zn at 2.23 Å (4 O)", "Bader_charge_e": 0.16}], "atoms_within_3.5_Å_of_the_moving_H_xyz": "H 0.00 0.00 0.00; O -0.96 -0.10 0.80; Ga -1.28 -1.41 -0.55; Ga 1.21 -0.55 -1.54; Ga 0.07 -0.39 2.40; O 1.21 1.06 2.14; O -0.52 2.71 0.57; O -1.92 -0.40 -2.05; Zn -2.26 1.70 0.68; O 2.64 0.64 -1.30; O -0.32 -2.94 -0.58; In 2.76 1.15 0.68; O 0.75 -2.11 2.41; O 0.76 -0.33 -3.35; O 2.01 -2.29 -1.67", "imaginary_wavenumber_cm⁻¹": 1374}, "end": {"hydrogen_is": "a hydroxyl", "hydrogen": [{"nearest_O_Å": 0.979, "next_O_Å": 1.98, "between_those_O_Å": 2.92, "nearest_O's_metals": "Ga at 1.91 Å (4 O), Ga at 1.95 Å (4 O)", "Bader_charge_e": 0.6}], "trapped_electrons": {"of_the_highest_filled_level": "Ga with 3 O has 22% (and gains 0.71 e), Ga with 4 O has 12% (and gains 0.40 e)", "closest_of_those_metals": "Ga–Ga at 2.52 Å, against 3.17 in the perfect film"}}, "end_over_the_start_eV": {"r²SCAN": 0.77, "HSE06": 0.79, "DD-PBE0": 0.85, "HISS": 1.04, "HSE06, relaxed": 0.79}, "barrier_eV": {"r²SCAN": 1.49, "HSE06": 1.55, "DD-PBE0": 1.62, "HISS": 1.84, "HSE06, relaxed": 1.56}, "barrier's_range_across_methods": {"eV": 0.35, "percent_of_their_mean": 22}, "zero-point_change_eV": -0.1, "rates": {"100 °C": {"prefactor_THz": 2900.0, "log10_of_the_rate_per_second": {"r²SCAN": -4.6, "HSE06": -5.5, "DD-PBE0": -6.4, "HISS": -9.4, "HSE06, relaxed": -5.6}, "range_in_decades": 4.8, "H's_rate_over_D's": 5.3}, "250 °C": {"prefactor_THz": 660.0, "log10_of_the_rate_per_second": {"r²SCAN": 0.5, "HSE06": -0.1, "DD-PBE0": -0.8, "HISS": -2.9, "HSE06, relaxed": -0.2}, "range_in_decades": 3.4, "H's_rate_over_D's": 2.5}, "400 °C": {"prefactor_THz": 390.0, "log10_of_the_rate_per_second": {"r²SCAN": 3.4, "HSE06": 3.0, "DD-PBE0": 2.5, "HISS": 0.8, "HSE06, relaxed": 2.9}, "range_in_decades": 2.6, "H's_rate_over_D's": 1.9}}, "notes": ["At the end, in r²SCAN, the highest filled level lies over the conduction edge or within 0.3 eV of it, so in a larger cell the band may take its electrons."]}], "notes": ["It also shifts to and from a neighbouring place, over less than 0.2 eV and with too low a barrier back to count as a hop."]}], "note_on_the_runs": "A run of rough relaxations has up to four, with the time of all and the steps of the longest.", "run_times": ["rough r²SCAN relaxations of a search, in our DFT code, 23 runs (155 atoms): 107 to 584 s each on 8 vCPUs (AMD EPYC, Intel Xeon).", "rough r²SCAN bands, with their saddles and descents, in our DFT code, 66 runs (155 atoms): 127 to 2,940 s each on 8 vCPUs (AMD EPYC, Intel Xeon).", "r²SCAN saddle search and single point, in our DFT code, 6 runs (155 atoms): 258 to 466 s each on 8 vCPUs (AMD EPYC).", "single points in HSE06, DD-PBE0, HISS, with the search for lower states, in our DFT code, 10 runs (155 atoms): 34 to 42 s each on one H200.", "HSE06 saddle search and single point, in our DFT code, 5 runs (155 atoms): 22 to 25 s each on one H200.", "r²SCAN relaxation and single point, in our DFT code, 5 runs (155 atoms): 200 to 281 s each on 8 vCPUs (AMD EPYC, Intel Xeon).", "HSE06 relaxation and single point, in our DFT code, 5 runs (155 atoms): 19 to 26 s each on one H200.", "the whole cell's rough r²SCAN force constants, by finite differences, in our DFT code, 7 runs (155 atoms): 137 to 149 s each on one H200.", "the whole cell's rough r²SCAN force constants, by finite differences, in our DFT code (155 atoms): 228 s on one H100.", "single points in r²SCAN, HSE06, DD-PBE0, HISS, with the search for lower states, in our DFT code, 2 runs (155 atoms): 42 to 47 s each on one H100."]}